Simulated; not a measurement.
{"formula": "SrPd4B", "space_group": "Pnma", "property": "electron–phonon coupling and superconductivity", "method": {"name": "Harmonic phonons and their coupling to the electrons by linear response in r²SCAN, without spin–orbit coupling, and then the isotropic Eliashberg equations, with an assumed μ* of 0.13, the conventional value (arXiv:cond-mat/9604124), which we take at the phonons' root mean square energy", "program": "dft", "known_error": "In our tests on 39 superconductors it gave 0.3 to 5.5 times the measured transition temperature, and typically 1.3 times, on 20 its λ was typically 1.5 times the value inferred from experiment, and a few metals that hardly superconduct, or don't, got transitions of up to 12 K."}, "notes": ["The mesh of phonons stands for a supercell 12 Å wide. The electrons' smearing of 0.4 eV, with which the phonons were calculated, can hide a weak charge-density wave. For the sums over the Fermi surface, the phonons and their coupling were interpolated onto a much denser mesh.", "A transition temperature of zero means that none was found down to 0.1 K."], "caution": "Some of these results are doubtful; see the notes after them.", "values": {"electron_phonon_coupling_lambda": 0.2, "lambda_by_the_element_that_moves": {"Sr": 0.03, "Pd": 0.13, "B": 0.03}, "three_lowest_branches_share_of_lambda_percent": 12, "most_strongly_coupled_share_of_the_zone_that_gives_half_of_lambda_percent": 45, "superconducting_temperature_K": 0.0, "superconducting_temperature_at_other_mu_star_K": {"0.10": 0, "0.16": 0}, "superconducting_temperature_anisotropic_K": 0.0, "sommerfeld_coefficient_with_phonon_enhancement_mJ_per_K2_per_mol_of_formula_units": 4.4, "states_of_both_spins_at_fermi_level_per_eV_per_atom": 0.26, "plasma_energy_eV": 3.3, "root_mean_square_fermi_speed_1e6_m_per_s": 0.51, "coupling_weighted_logarithmic_mean_phonon_energy_meV": 15, "coupling_weighted_root_mean_square_phonon_energy_meV": 26, "lambda_times_mean_square_phonon_energy_meV2": 140, "phonon_energy_below_which_half_of_lambda_lies_meV": 13, "highest_phonon_energy_meV": 72}, "structure": {"cell": {"a": 6.091, "b": 5.53, "c": 11.9}, "sites": [["Sr", "4c", 0.1899, 0.25, 0.1607], ["Pd", "4c", 0.113, 0.25, 0.7336], ["Pd", "4c", 0.4381, 0.25, 0.5586], ["Pd", "8d", 0.1646, 0.5028, 0.4147], ["B", "4c", 0.099, 0.25, 0.5526]], "relaxed_in": "r²SCAN", "starting_structure": "a calculated one from the Materials Project"}, "ground_state": {"method": "r²SCAN", "program": "dft", "energy_above_hull_meV_per_atom": 0, "magnetic_order": "none"}, "notes_on_the_results": {"notes": ["With an eighth of the points on the mesh for the Fermi surface, λ comes out within 1%. The full mesh's density of states is within 3% of the converged one. The phonons' own mesh wasn't refined. At q = (0, 0, 0.5), q = (0, 0.5, 0.5), q = (0.5, 0, 0), q = (0.5, 0, 0.5), q = (0.5, 0.5, 0) and q = (0.5, 0.5, 0.5) in the reciprocal axes of the cell that is given, where a distortion would double the primitive cell, the phonons are merely interpolated, so an instability there could be missed."]}, "run_times": {"this_property": ["r²SCAN single point (24 atoms, 24 k-points): 21 s on 4 vCPUs (Intel Xeon).", "r²SCAN single point (24 atoms, 216 k-points): 22 s on 16 vCPUs (Intel Xeon).", "r²SCAN relaxation (24 atoms, 100 k-points, 2 steps): 16 s on 16 vCPUs (Intel Xeon).", "r²SCAN DFPT electron–phonon coupling with its ground state, Boltzmann resistivity and Eliashberg equations (24 atoms, 108 k-points, 4-point q-mesh, 2,048-point fine k- and q-mesh): 3.9 h on 60 vCPUs (Intel Xeon).", "Together these used 234 vCPU-hours."]}}